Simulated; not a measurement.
{"formula": "Er6CoBr10", "space_group": "P-1", "property": "electronic permittivity and Born charges", "method": {"name": "HSE06 perturbation theory, with the ions held, on the structure from r²SCAN+rVV10, in its magnetic order", "program": "our DFT code", "known_error": "In our tests of HSE06 on 15 magnetic insulators, beside four in which it gave no value or didn't finish, the electronic permittivity was typically 6% from the measured one, and no crystal's mean error was much over 10%, except in two compounds of Eu, whose values were 20 and 51% too high, but no tested crystal had 4f in the core."}, "notes": ["The structure's stability wasn't tested in HSE06.", "The remaining notes are on the crystal's structure and ground state.", "Er is calculated as trivalent, with its 4f electrons held in the core, so their moment and levels are left out. Its PAW file is pslibrary's, regenerated with an added f projector that was set by agreement with VASP.", "r²SCAN+rVV10 can choose the wrong magnetic order, or give one to a crystal that really has none."], "caution": "Some of these results are doubtful; see the notes after them.", "values": {"electronic_permittivity": null, "refractive_index": null, "principal_refractive_indices": null, "birefringence": null, "reflectance_below_the_gap": null, "electronic_polarisability_Å3_per_formula_unit": null, "electronic_permittivity_tensor": null, "born_charges_e": null}, "structure": {"cell": {"a": 7.11, "b": 8.77, "c": 8.919, "alpha": 108.28, "beta": 97.33, "gamma": 105.54}, "sites": [["Er", "2i", 0.0289, 0.7131, 0.9134], ["Er", "2i", 0.1201, 0.0433, 0.7517], ["Er", "2i", 0.3629, 0.1362, 0.1775], ["Co", "1a", 0, 0, 0], ["Br", "2i", 0.088, 0.3739, 0.8204], ["Br", "2i", 0.2064, 0.7325, 0.6442], ["Br", "2i", 0.2656, 0.0899, 0.4661], ["Br", "2i", 0.3597, 0.4648, 0.2771], ["Br", "2i", 0.4499, 0.8141, 0.0893]], "relaxed_in": "r²SCAN+rVV10", "starting_structure": "a calculated one from the Materials Project"}, "ground_state": {"method": "r²SCAN+rVV10", "program": "our DFT code", "energy_above_hull_meV_per_atom": 0, "magnetic_order_without_4f_moments": "ferromagnetic", "kind_of_order_is_decided_in_this_method": false}, "notes_on_the_results": {"notes": ["The numbers that follow are only as calculated, and are too unsure to count as results. The response to a field didn't converge with the k-points of our usual mesh, and a run on a finer one gave no result.", "Electronic permittivity ε∞, with the ions held: principal values of 4.79, 5.22 and 5.68, with a mean of 5.23. Well below the gap and above the vibrations, the mean gives a refractive index of 2.287, and the birefringence is 0.193.", "Born charges in e, as means over directions, with their range over an element's sites: Er +2.60 to +2.96, Co −3.58, Br −1.42 to −1.08.", "Where the gap without exact exchange is narrow or closed, as it is here, HSE06's electronic permittivity can be far off.", "The remaining notes are on the crystal's structure and ground state.", "The magnetic order is undecided, since the lowest states are too close to rank with confidence.", "The gap depends on the order: in r²SCAN+rVV10 and on the same k-points, another state, with opposed spins and no net moment, has a gap that is 0.11 eV wider.", "In r²SCAN+rVV10, a gap as narrow as this crystal's is often half the real one, or less."]}, "run_times": {"this_property": ["Our DFT code, HSE06 single point (17 atoms, 3×3×3 k-mesh, spin-polarised): 12 min on 16 vCPUs (AMD EPYC).", "Our DFT code, HSE06 DFPT permittivity and Born charges with their ground state (17 atoms, 3×3×3 k-mesh, spin-polarised): 86 min on 32 vCPUs (Intel Xeon).", "Our DFT code, PBEsol+U single point, 5 runs (17 atoms, spin-polarised): from 20 s (36 k-points) to 83 s (200 k-points) on 16 vCPUs, summing to 3.1 min.", "Our DFT code, PBEsol+U single point, 4 runs (17 atoms, 12 k-points, spin-polarised, light settings): 21 to 30 s each on 4 vCPUs, summing to 94 s.", "Our DFT code, PBEsol+U search for the lowest filling of the orbitals, 2 runs (17 atoms, 8 k-points, spin-polarised, light settings): 12 to 18 s each on 4 vCPUs (AMD EPYC).", "Our DFT code, PBEsol+U single point with band energies, 3 runs (17 atoms, 200 k-points, spin-polarised): from 76 s (bands at 81 k-points) to 2.6 min (bands at 30 k-points) on 16 vCPUs, summing to 5.9 min.", "Our DFT code, HSE06 DFPT permittivity and Born charges with their ground state, unfinished (17 atoms, 80 k-points, spin-polarised): 20 h on 32 vCPUs (Intel Xeon).", "Together these used 691 vCPU-hours."]}}